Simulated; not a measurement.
{"formula": "Au7Zn2Al", "space_group": "P3m1", "property": "electric field gradients and quadrupole couplings", "method": {"name": "r²SCAN", "program": "dft", "known_error": "These runs use's own PAW data, which differ from the ground state's."}, "notes": ["The gradients are for atoms at rest. Vzz is the tensor's principal value of largest size. A coupling is the size of eQVzz/h, for the isotope's tabulated quadrupole moment Q (Stone, IAEA, INDC(NDS)-0833, 2021). A site's number counts its element's sites in the structure's order.", "Spin–orbit coupling is left out, which can move the gradients at and beside Au. In our tests it moved some heavy elements' by next to nothing, and Bi's in Bi₂Se₃ by over half."], "caution": "Some of these results are doubtful; see the notes after them.", "values": {"sites": {"Au1": {"Vzz_1e21_V_per_m2": -7.73, "asymmetry": 0.0, "Vzz_axis": "along c (towards a neighbouring Zn)", "isotope": "197Au", "quadrupole_coupling_size_MHz": 102, "highest_NQR_line_MHz": 51.1}, "Au2": {"Vzz_1e21_V_per_m2": -2.53, "asymmetry": 0.0, "Vzz_axis": "along c (towards a neighbouring Au)", "isotope": "197Au", "quadrupole_coupling_size_MHz": 33.5, "highest_NQR_line_MHz": 16.7}, "Au3": {"Vzz_1e21_V_per_m2": -9.28, "asymmetry": 0.0, "Vzz_axis": "along c (towards a neighbouring Zn)", "isotope": "197Au", "quadrupole_coupling_size_MHz": 123, "highest_NQR_line_MHz": 61.4}, "Au4": {"Vzz_1e21_V_per_m2": 11.0, "asymmetry": 0.0, "Vzz_axis": "along c", "isotope": "197Au", "quadrupole_coupling_size_MHz": 145, "highest_NQR_line_MHz": 72.4}, "Au5": {"Vzz_1e21_V_per_m2": 3.29, "asymmetry": 0.0, "Vzz_axis": "along c (towards a neighbouring Zn)", "isotope": "197Au", "quadrupole_coupling_size_MHz": 43.5, "highest_NQR_line_MHz": 21.8}, "Au6": {"Vzz_1e21_V_per_m2": 11.6, "asymmetry": 0.0, "Vzz_axis": "along c", "isotope": "197Au", "quadrupole_coupling_size_MHz": 154, "highest_NQR_line_MHz": 76.8}, "Au7": {"Vzz_1e21_V_per_m2": 4.91, "asymmetry": 0.0, "Vzz_axis": "along c (towards a neighbouring Al)", "isotope": "197Au", "quadrupole_coupling_size_MHz": 65.0, "highest_NQR_line_MHz": 32.5}, "Zn1": {"Vzz_1e21_V_per_m2": -3.32, "asymmetry": 0.0, "isotope": "67Zn", "quadrupole_coupling_size_MHz": 9.79, "highest_NQR_line_MHz": 2.94}, "Zn2": {"Vzz_1e21_V_per_m2": 3.58, "asymmetry": 0.0, "isotope": "67Zn", "quadrupole_coupling_size_MHz": 10.6, "highest_NQR_line_MHz": 3.17}, "Al": {"Vzz_1e21_V_per_m2": 1.92, "asymmetry": 0.0, "isotope": "27Al", "quadrupole_coupling_size_MHz": 6.8, "highest_NQR_line_MHz": 2.04}}}, "structure": {"cell": {"a": 4.339, "c": 10.915}, "sites": [["Au", "1a", 0, 0, 0], ["Au", "1a", 0, 0, 0.2677], ["Au", "1a", 0, 0, 0.5342], ["Au", "1b", "1/3", "2/3", 0.147], ["Au", "1b", "1/3", "2/3", 0.6881], ["Au", "1c", "2/3", "1/3", 0.3849], ["Au", "1c", "2/3", "1/3", 0.8491], ["Zn", "1a", 0, 0, 0.7665], ["Zn", "1b", "1/3", "2/3", 0.445], ["Al", "1c", "2/3", "1/3", 0.0886]], "relaxed_in": "r²SCAN", "starting_structure": "a calculated one from the Alexandria database"}, "ground_state": {"method": "r²SCAN", "program": "dft", "energy_above_hull_meV_per_atom": 65, "magnetic_order": "none"}, "notes_on_the_results": {"notes": ["At Au1, a coarser mesh of k-points changes the gradient by 5%.", "At Au2, a coarser mesh of k-points changes the gradient by 12%.", "By Löwdin's projections in the DFT code, Au3's d orbitals hold 9.78 electrons, and dxy + dx²−y² − (dxz + dyz)/2 − dz² is +0.03, with z along the axis of Vzz; Au4's d orbitals hold 9.67 electrons, and dxy + dx²−y² − (dxz + dyz)/2 − dz² is −0.11, with z along the axis of Vzz; Au6's d orbitals hold 9.77 electrons, and dxy + dx²−y² − (dxz + dyz)/2 − dz² is −0.04, with z along the axis of Vzz. These counts move charge from anions to cations, so they compare only between sites with like neighbours, and to about 0.03 electron. A positive imbalance makes Vzz more positive, but uneven p orbitals, which aren't counted, often outweigh it.", "The gradient at Au1, Au2, Au3, Au4, Au5, Au6 and Au7 is less sure than the known error says. Those of linear gold(I) were 11 to 38% too small, and those of square-planar gold(III) up to 1.9 mm/s off, most of all where the measured one is near zero.", "At Zn1, Zn2 and Al, a coarser mesh of k-points may change the gradient by up to a quarter, or by 0.04 × 10²¹ V/m² where it is small.", "The remaining notes are on the crystal's structure and ground state.", "Another structure of this formula, one from Alexandria in space group C2/c, lies 52 meV per atom below the crystal."]}, "run_times": {"this_property": ["r²SCAN single point with electric field gradients (10 atoms, 2,888 k-points): 4.2 min on 4 vCPUs (Intel Xeon).", "r²SCAN single point with electric field gradients on a coarser k-mesh as a check (10 atoms, 1,125 k-points): 2.1 min on 4 vCPUs (Intel Xeon).", "r²SCAN single point (10 atoms, 576 k-points): 80 s on 4 vCPUs (Intel Xeon).", "Together these used 31 vCPU-minutes."]}}